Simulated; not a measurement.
{"formula": "ZnPt3O6", "space_group": "Cmmm", "property": "lattice thermal conductivity", "of": {"temperature_K": 600}, "method": {"name": "the phonons' Boltzmann equation with three-phonon, four-phonon and isotope scattering, and wave-like tunnelling between branches, on forces from r²SCAN", "program": "The DFT code, phono3py 4.13 and FourPhonon 1.3, with our own scripts for the force constants", "known_error": "In our test of r²SCAN near 300 K on 44 crystals that are bonded in three dimensions, it lay typically 13% above single crystals' measured values and 50% above polycrystals', and one in ten was off by a factor of 2."}, "notes": ["The crystal is taken as perfectly ordered, and any mixing of its elements on one kind of site, as in a solid solution, would usually lower the conductivity, and greatly if their masses differ widely.", "The conductivity is a mean over directions, for the perfect lattice as it is at 0 K, whether or not that survives to this temperature.", "The force constants were fitted to the forces in 128 randomly displaced supercells, with Born charges found by perturbation theory with r²SCAN.", "The strongest bonds set the cubic forces' share, which says little of a loosely held atom.", "The carriers' medians are weighted by the heat that each mode carries, and that of the free path needn't be the product of the other two. These medians follow whichever modes still carry the heat, so more scattering can raise them.", "Branches are counted from the lowest at each wavevector.", "The phonons' mesh has 910 wavevectors, and a listed mode's share of the heat is that of all its equivalent wavevectors together. The modes nearest Γ also stand for the longer waves that the mesh misses, so their shares, and those of the lowest frequencies, depend on the mesh. The four-phonon rates are sampled at random, so the lifetime and share of a mode that is scattered mostly that way can be far off.", "Tunnelling between branches is in the conductivity, and is left out of the shares of the heat and of the medians.", "The grains' walls are taken to scatter every phonon. The values by axis within one grain have the bulk crystal's tunnelling.", "An element's sites are numbered in the order in which the structure lists them.", "Wavevectors q are in the reciprocal axes of the conventional cell. After ≡ comes the shortest equivalent one.", "The values leave out spin–orbit coupling.", "The remaining notes are on the crystal's structure and ground state.", "The gap of an oxide of Zn, Cd, In or tetravalent Sn in r²SCAN is often half the real one."], "structure": {"cell": {"a": 7.112, "b": 9.937, "c": 3.173}, "sites": [["Zn", "2a", 0, 0, 0], ["Pt", "2b", 0.5, 0, 0], ["Pt", "4f", 0.25, 0.25, 0.5], ["O", "4j", 0, 0.1493, 0.5], ["O", "8p", 0.211, 0.3722, 0]], "relaxed_in": "r²SCAN", "starting_structure": "a calculated one from the Materials Project"}, "values": {"conductivity_W_per_m_K": 9.6, "conductivity_by_axis_W_per_m_K": {"a": 9.3, "b": 7.5, "c": 12}, "isotopically_pure_conductivity_W_per_m_K": 9.6, "conductivity_in_100_nm_grains_W_per_m_K": 6.1, "conductivity_by_axis_within_one_100_nm_grain_W_per_m_K": {"a": 5.5, "b": 5.0, "c": 7.8}, "frequency_below_which_heat_is_carried_in_100_nm_grains_cm-1": {"50%": 96, "90%": 392}, "percent_of_heat_by_the_lowest_three_branches_in_100_nm_grains": 56, "lattice_thermal_diffusivity_mm2_per_s": 2.8, "isochoric_heat_capacity_MJ_per_m3_K": 3.38, "heat_carriers": {"median_free_path_nm": 46, "median_speed_km_per_s": 2.9, "median_lifetime_ps": 12, "percent_of_heat_capacity_that_carries_half_the_heat": 0.78}, "frequency_below_which_heat_is_carried_cm-1": {"50%": 64, "90%": 239}, "percent_of_heat_by_frequency_cm-1": {"0 to 50": 37, "50 to 100": 31, "100 to 150": 12, "150 to 200": 7, "200 to 250": 5, "250 to 300": 0, "300 to 350": 1, "350 to 400": 2, "400 to 450": 1, "over 450": 5}, "percent_of_heat_by_branch": {"1": 17, "2": 32, "3": 22, "4": 3, "5": 2, "6": 2, "7 to 30": 21}, "modes_that_carry_the_most_heat": [{"branch": 2, "at": "q = (0, 0, 1/13)", "equivalent_wavevectors": 2, "frequency_cm-1": 21, "speed_km_per_s": 2.6, "lifetime_ps": 390, "percent_of_heat": 5.1}, {"branch": 1, "at": "q = (1/7, 0, 0)", "equivalent_wavevectors": 2, "frequency_cm-1": 18, "speed_km_per_s": 2.6, "lifetime_ps": 380, "percent_of_heat": 4.0}, {"branch": 3, "at": "q = (0, 0, 1/13)", "equivalent_wavevectors": 2, "frequency_cm-1": 44, "speed_km_per_s": 5.3, "lifetime_ps": 58, "percent_of_heat": 3.1}, {"branch": 3, "at": "q = (1/7, 0, 1/13)", "equivalent_wavevectors": 4, "frequency_cm-1": 55, "speed_km_per_s": 5.1, "lifetime_ps": 40, "percent_of_heat": 3.1}, {"branch": 3, "at": "q = (0, 1/5, 0)", "equivalent_wavevectors": 2, "frequency_cm-1": 39, "speed_km_per_s": 5.7, "lifetime_ps": 49, "percent_of_heat": 2.4}, {"branch": 2, "at": "q = (0, 1/5, 1/13)", "equivalent_wavevectors": 4, "frequency_cm-1": 31, "speed_km_per_s": 3.3, "lifetime_ps": 67, "percent_of_heat": 2.1}, {"branch": 3, "at": "q = (1/7, 1/5, 0)", "equivalent_wavevectors": 4, "frequency_cm-1": 56, "speed_km_per_s": 5.6, "lifetime_ps": 24, "percent_of_heat": 2.0}, {"branch": 2, "at": "q = (1/7, 1/5, 1/13)", "equivalent_wavevectors": 8, "frequency_cm-1": 39, "speed_km_per_s": 3.2, "lifetime_ps": 33, "percent_of_heat": 1.7}], "heat_capacity_weighted_anharmonic_linewidth_percent_of_frequency": 2.5, "cubic_forces_at_classical_thermal_displacements_percent_of_harmonic": 17, "four_phonon_percent_of_heat_carrying_phonons_scattering": 17, "tunnelling_percent_of_conductivity": 4}, "ground_state": {"method": "r²SCAN", "program": "dft", "energy_above_hull_meV_per_atom": 0, "magnetic_order": "none"}, "notes_on_the_results": {"notes": ["The conductivity would be 29% higher without four-phonon scattering, and 1% lower in the relaxation-time approximation.", "Our own correction for the longest sound waves, which phono3py's mesh samples poorly, gives 13% of the conductivity.", "Tunnelling isn't calculated again for the mean values without four-phonon scattering, with one isotope of each element and in grains, but is held at 0.36 W/(m K).", "By the fitted force constants, the lowest optical mode at Γ is 100 cm⁻¹, moving the atoms mostly along a, with 85% of its kinetic energy on Zn and 14% on Pt (12% on Pt2); and the lowest mode of the waves that double the cell, at the zone-boundary point q = (1, 0, 0) ≡ (0, 1, 0), is 36 cm⁻¹, moving the atoms mostly along c, with 83% of its kinetic energy on Pt (83% on Pt2) and 17% on O (12% on O2). Under 40 cm⁻¹ the fit can be off by tens of cm⁻¹, and can hide a weak instability.", "A separate calculation of its harmonic spectrum, by frozen waves, found no imaginary mode at its own wavevectors."]}, "run_times": {"this_property": ["Drawing of randomly displaced supercells: 1 s on 4 vCPUs (Intel Xeon).", "r²SCAN single point, 98 runs: from 10 s (50 atoms, 12 k-points) to 32 s (50 atoms, 36 k-points) on 16 vCPUs (AMD EPYC), summing to 22 min.", "r²SCAN single point, 34 runs: from 19 s (30 atoms, 18 k-points) to 30 s (30 atoms, 3×3×3 k-mesh) on 4 vCPUs (AMD EPYC), summing to 13 min.", "r²SCAN DFPT permittivity and Born charges with their ground state (10 atoms, 336 k-points, 1,344-point k-mesh for the density and further k-points of its own for the field's response): 2.6 min on 16 vCPUs (AMD EPYC).", "phono3py and FourPhonon, phonon Boltzmann transport with three-phonon scattering and randomly sampled four-phonon processes, after a fit of force constants to given forces (10 atoms, 910 three-phonon q-points): 3.6 min on 16 vCPUs (AMD EPYC).", "Together these used 8.4 vCPU-hours."]}}